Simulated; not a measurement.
{"formula": "RbAcTa2O7", "space_group": "P4/mmm", "property": "band gap under pressure", "method": {"name": "r²SCAN, from cells of slightly less and more volume with the shape and atoms relaxed, at 0 K", "program": "dft", "known_error": "In our tests of r²SCAN on nine mostly stiff crystals without moments, the gap's dE/d ln V was on average 1.0 eV from the measured one and its dE/dP 7 meV per GPa, though a soft crystal's error per GPa can be many times that."}, "notes": ["The slopes leave out spin–orbit coupling, which can change them.", "The remaining notes are on the crystal's structure and ground state.", "The gap in r²SCAN is typically 20 to 30% too narrow, by our tests."], "caution": "Some of these results are doubtful; see the notes after them.", "structure": {"cell": {"a": 3.898, "c": 11.342}, "sites": [["Rb", "1a", 0, 0, 0], ["Ac", "1b", 0, 0, 0.5], ["Ta", "2h", 0.5, 0.5, 0.2918], ["O", "1d", 0.5, 0.5, 0.5], ["O", "2h", 0.5, 0.5, 0.1351], ["O", "4i", 0, 0.5, 0.3286]], "relaxed_in": "r²SCAN", "starting_structure": "a calculated one from the Alexandria database"}, "values": {"gap_slope_with_pressure_meV_per_GPa": 8.1, "gap_slope_with_log_volume_eV": -0.66, "least_direct_gap_slope_with_log_volume_eV": null, "hydrostatic_bulk_modulus_GPa": 81.9}, "ground_state": {"method": "r²SCAN", "program": "dft", "energy_above_hull_meV_per_atom": 6, "band_gap_eV": 2.87, "band_gap_with_spin_orbit_eV": 2.78, "magnetic_order": "none"}, "notes_on_the_results": {"notes": ["With 2% less and more volume (steps of 0.02 in ln V), and the shape and atoms relaxed, the pressure changes by +1.76 and −1.51 GPa, which is a bulk modulus of 81.9 GPa. Each 1% of volume changes a by 0.18% and c by 0.64%.", "The r²SCAN gap changes by +14 meV when squeezed and by −12 meV when stretched, so dE/d ln V is −0.66 eV and dE/dP is 8.1 meV per GPa.", "The least direct gap changes by −25 meV when squeezed and by −12 meV when stretched. Those make no single slope. The squeezed side alone gives a dE/d ln V of 1.25 eV and the stretched side −0.58, and neither counts as a result.", "A slope of under 1 eV in the volume is within the method's error, so even its sign is unsure."]}, "run_times": {"this_property": ["r²SCAN relaxation in a fixed cell, 5 runs (11 atoms, 256 k-points): from 7 s (2 steps) to 27 s (5 steps) on 16 vCPUs, summing to 95 s.", "r²SCAN single point with band energies, 3 runs (11 atoms, 50 k-points, bands at 24 k-points): 4 to 5 s each on 4 vCPUs (AMD EPYC), summing to 14 s.", "Together these used 26 vCPU-minutes."]}}